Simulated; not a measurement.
{"formula": "LaCuMgS3", "space_group": "P2_1/m", "property": "lattice thermal conductivity", "of": {"temperature_K": 300}, "method": {"name": "the phonons' Boltzmann equation with three-phonon, four-phonon and isotope scattering, and wave-like tunnelling between branches, on forces from r²SCAN", "program": "The DFT code, phono3py 4.13 and FourPhonon 1.3, with our own scripts for the force constants", "known_error": "In our test of r²SCAN near 300 K on 44 crystals that are bonded in three dimensions, it lay typically 13% above single crystals' measured values and 50% above polycrystals', and one in ten was off by a factor of 2."}, "notes": ["The crystal is taken as perfectly ordered, and any mixing of its elements on one kind of site, as in a solid solution, would usually lower the conductivity, and greatly if their masses differ widely.", "The conductivity is a mean over directions, for the perfect lattice as it is at 0 K, whether or not that survives to this temperature.", "The force constants were fitted to the forces in 118 randomly displaced supercells, with Born charges found by perturbation theory with r²SCAN.", "The strongest bonds set the cubic forces' share, which says little of a loosely held atom.", "The carriers' medians are weighted by the heat that each mode carries, and that of the free path needn't be the product of the other two. These medians follow whichever modes still carry the heat, so more scattering can raise them.", "The carriers' speed along a direction is only its part that way, and the figures that name no direction are of the mean.", "Branches are counted from the lowest at each wavevector.", "The phonons' mesh has 735 wavevectors, and a listed mode's share of the heat is that of all its equivalent wavevectors together. The modes nearest Γ also stand for the longer waves that the mesh misses, so their shares, and those of the lowest frequencies, depend on the mesh.", "Tunnelling between branches is in the conductivity, and is left out of the shares of the heat and of the medians.", "An element's sites are numbered in the order in which the structure lists them.", "Wavevectors q are in the reciprocal axes of the conventional cell.", "The remaining notes are on the crystal's structure and ground state.", "r²SCAN puts Cu's and Ag's filled d levels too high, so such a compound's gap is typically 0.6 to 1.1 eV too narrow, and can close."], "values": {"conductivity_W_per_m_K": 2.3, "conductivity_by_axis_W_per_m_K": {"a": 1.6, "b": 3.1, "c": 2.3}, "principal_conductivities_W_per_m_K": [1.5, 2.3, 3.1], "isotopically_pure_conductivity_W_per_m_K": 2.3, "conductivity_in_100_nm_grains_W_per_m_K": 1.6, "conductivity_by_axis_within_one_100_nm_grain_W_per_m_K": {"a": 1.0, "b": 2.5, "c": 1.4}, "frequency_below_which_heat_is_carried_in_100_nm_grains_cm-1": {"50%": 56, "90%": 172}, "percent_of_heat_by_the_lowest_three_branches_in_100_nm_grains": 63, "lattice_thermal_diffusivity_mm2_per_s": 1.2, "isochoric_heat_capacity_MJ_per_m3_K": 1.89, "heat_carriers": {"median_free_path_nm": 31, "median_speed_km_per_s": 2.6, "median_lifetime_ps": 10, "percent_of_heat_capacity_that_carries_half_the_heat": 0.51}, "heat_carriers_along_the_best_direction": {"median_speed_km_per_s": 1.9, "median_lifetime_ps": 5.1, "percent_of_heat_capacity_that_carries_half_the_heat": 1.2}, "heat_carriers_along_the_worst_direction": {"median_speed_km_per_s": 1.9, "median_lifetime_ps": 19, "percent_of_heat_capacity_that_carries_half_the_heat": 0.14}, "frequency_below_which_heat_is_carried_cm-1": {"50%": 43, "90%": 142}, "percent_of_heat_by_frequency_cm-1": {"0 to 20": 12, "20 to 40": 29, "40 to 60": 27, "60 to 80": 10, "80 to 100": 6, "100 to 120": 4, "120 to 140": 3, "140 to 160": 2, "160 to 180": 2, "180 to 200": 1, "over 200": 4}, "percent_of_heat_by_branch": {"1": 25, "2": 24, "3": 25, "4": 2, "5": 2, "6": 2, "7 to 36": 19}, "modes_that_carry_the_most_heat": [{"branch": 3, "at": "q = (1/7, 0, −1/7)", "equivalent_wavevectors": 2, "frequency_cm-1": 41, "speed_km_per_s": 5.2, "lifetime_ps": 37, "percent_of_heat": 4.1}, {"branch": 2, "at": "q = (0, 0, 1/7)", "equivalent_wavevectors": 2, "frequency_cm-1": 17, "speed_km_per_s": 2.8, "lifetime_ps": 120, "percent_of_heat": 3.7}, {"branch": 1, "at": "q = (0, 0, 1/7)", "equivalent_wavevectors": 2, "frequency_cm-1": 17, "speed_km_per_s": 2.8, "lifetime_ps": 120, "percent_of_heat": 3.4}, {"branch": 3, "at": "q = (0, 1/15, 0)", "equivalent_wavevectors": 2, "frequency_cm-1": 33, "speed_km_per_s": 5.6, "lifetime_ps": 26, "percent_of_heat": 3.3}, {"branch": 3, "at": "q = (1/7, 0, 0)", "equivalent_wavevectors": 2, "frequency_cm-1": 26, "speed_km_per_s": 4.0, "lifetime_ps": 46, "percent_of_heat": 3.1}, {"branch": 3, "at": "q = (0, 1/15, 1/7)", "equivalent_wavevectors": 4, "frequency_cm-1": 43, "speed_km_per_s": 5.0, "lifetime_ps": 17, "percent_of_heat": 3.0}, {"branch": 2, "at": "q = (1/7, 1/15, 0)", "equivalent_wavevectors": 4, "frequency_cm-1": 25, "speed_km_per_s": 2.9, "lifetime_ps": 46, "percent_of_heat": 2.6}, {"branch": 1, "at": "q = (1/7, 1/15, 0)", "equivalent_wavevectors": 4, "frequency_cm-1": 23, "speed_km_per_s": 2.6, "lifetime_ps": 53, "percent_of_heat": 2.6}], "heat_capacity_weighted_anharmonic_linewidth_percent_of_frequency": 3.7, "cubic_forces_at_classical_thermal_displacements_percent_of_harmonic": 20, "four_phonon_percent_of_heat_carrying_phonons_scattering": 9, "tunnelling_percent_of_conductivity": 10}, "structure": {"cell": {"a": 7.75, "b": 3.856, "c": 8.383, "beta": 103.92}, "sites": [["La", "2e", 0.1933, 0.25, 0.2411], ["Cu", "2e", 0.0847, 0.25, 0.585], ["Mg", "2e", 0.662, 0.25, 0.1538], ["S", "2e", 0.1021, 0.25, 0.8639], ["S", "2e", 0.5645, 0.25, 0.8417], ["S", "2e", 0.7679, 0.25, 0.4789]], "relaxed_in": "r²SCAN", "starting_structure": "a calculated one from the Alexandria database"}, "ground_state": {"method": "r²SCAN", "program": "dft", "energy_above_hull_meV_per_atom": 38, "magnetic_order": "none"}, "notes_on_the_results": {"notes": ["The direction of the lowest principal value lies 11° from the normal to b and c.", "The conductivity would be 9% higher without four-phonon scattering, and unchanged in the relaxation-time approximation.", "Our own correction for the longest sound waves, which phono3py's mesh samples poorly, gives 15% of the conductivity.", "The grains' walls are taken to scatter every phonon. The conductivity in grains includes 0.24 W/(m K) of tunnelling, which was calculated again with the walls' scattering added to the modes' widths. The values by axis within one grain include tunnelling.", "Tunnelling isn't calculated again for the mean values without four-phonon scattering and with one isotope of each element, but is held at 0.23 W/(m K).", "By the fitted force constants, the lowest optical mode at Γ is 69 cm⁻¹, moving the atoms mostly along a, with 55% of its kinetic energy on Cu, 27% on La and 17% on S (12% on S3); and the lowest mode of the waves that double the cell, at q = (1/2, 0, 1/2), is 36 cm⁻¹, with 54% of its kinetic energy on Cu and 34% on S (21% on S3). Under 40 cm⁻¹ the fit can be off by tens of cm⁻¹, and can hide a weak instability. A mode can be low because its atoms are heavy, so these shares needn't show which atom is held most loosely.", "A separate calculation of its harmonic spectrum, by frozen waves, found no imaginary mode at its own wavevectors."]}, "run_times": {"this_property": ["Drawing of randomly displaced supercells: 2 s on 4 vCPUs (AMD EPYC).", "r²SCAN single point, 94 runs: from 7 s (60 atoms, 4 k-points) to 32 s (60 atoms, 18 k-points) on 16 vCPUs, summing to 24 min.", "r²SCAN single point, 28 runs: from 18 s to 28 s (both of those: 36 atoms, 2×2×2 k-mesh) on 4 vCPUs, summing to 11 min.", "r²SCAN DFPT permittivity and Born charges with their ground state (12 atoms, 100 k-points, further k-points of its own for the field's response): 48 s on 16 vCPUs (AMD EPYC).", "phono3py and FourPhonon, phonon Boltzmann transport with three-phonon scattering and randomly sampled four-phonon processes, after a fit of force constants to given forces (12 atoms, 735 three-phonon q-points): 5.2 min on 16 vCPUs (AMD EPYC).", "Together these used 8.7 vCPU-hours."]}}